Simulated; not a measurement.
{"formula": "MgMnF6", "space_group": "R-3", "property": "magnetocrystalline anisotropy and orbital moments", "method": {"name": "r²SCAN with spin–orbit coupling, in the projected form, by second variation", "program": "dft", "known_error": "On insulators with first-row d³ or high-spin d⁵ ions in our tests, it missed the measured anisotropy by up to 0.35 meV per magnetic atom. On eight of those in the DFT code, second variation missed by up to 0.13 meV, which was half of that crystal's measured value, and gave the wrong sign for one with a tiny anisotropy. r²SCAN has no unique form for spins that can tilt. On 60 random magnets with small cells, in the DFT code but with older PAW data and coarser k-meshes, the spin–orbit part in its multicollinear form, which we trust less, differed from the projected form's by a median of 21%, and had the other sign for 6. In the projected form, second variation came within 10% of self-consistent runs for 56 of the 58 of those that had both."}, "notes": ["These values belong to the calculated collinear order, which may well not be the real one, and another order would have others.", "The anisotropy is for 0 K, and includes the dipolar energy. We haven't tested the orbital moments against measurements.", "The remaining notes are on the crystal's structure and ground state.", "In our tests on five chlorides and bromides, the gap in r²SCAN with a U was up to 1.5 eV too narrow. We have tested no fluoride, whose gap may be several eV too narrow.", "r²SCAN+U can choose the wrong magnetic order, or give one to a crystal that really has none."], "caution": "Some of these results are doubtful; see the notes after them.", "values": {"anisotropy_constant_MJ_per_m3": -0.028, "anisotropy_energy_meV_per_magnetic_atom": -0.016, "easy_plane_at_right_angles_to": "c", "direction_is_clear_of_the_known_error": false, "spin_magnetisation_T": 0.37, "orbital_moments_μB": {"spins along c": {"Mn": -0.017}, "spins along a": {"Mn": -0.017}}}, "structure": {"cell": {"a": 4.965, "c": 13.161}, "sites": [["Mg", "3a", 0, 0, 0], ["Mn", "3b", 0, 0, 0.5], ["F", "18f", 0.0182, 0.3919, 0.2462]], "relaxed_in": "r²SCAN+U (U = 1.7 eV on Mn)", "starting_structure": "a calculated one from the Materials Project"}, "ground_state": {"method": "r²SCAN+U", "program": "dft", "energy_above_hull_meV_per_atom": 0, "magnetic_order": "ferromagnetic", "kind_of_order_is_decided_in_this_method": false}, "notes_on_the_results": {"notes": ["Spin–orbit coupling is added to the collinear state by second variation. In r²SCAN the spin moments within atomic spheres are Mn 2.43, F 0.03 μB. This calculation leaves out the U, so its moments and gap differ from the ground state's. Without spin–orbit coupling, and on a rough k-mesh, the gap is about 3.4 eV.", "The spins come out lying in the plane at right angles to c. Along c they cost 0.0163 meV per magnetic atom more, so K = −0.0279 MJ/m³. K is less than semilocal functionals usually miss by in an insulator, so which direction is easier isn't settled.", "In meV per magnetic atom, the energy along a less that along c is made of −0.0146 from spin–orbit coupling in second variation and −0.0018 from the dipolar fields between the atoms (without a sample's shape). Half the change in each element's spin–orbit energy is Mg +0.0000, Mn −0.0139, F −0.0007. That splits what two elements cause together equally between them, and would add up to the first part if second order were exact.", "Orbital moments are means over a site's atoms, projected on orthogonalised (Löwdin) atomic orbitals, in second variation, and positive where parallel to the atom's spin.", "The anisotropy field 2|K|/M would be 0.188 T, but no field, magnetic hardness or energy product is given as a value, since K's sign isn't settled.", "The dipolar part is summed over the spin density of the run without spin–orbit coupling. It leaves out each atom's field on itself, taking an atom to be all the points that lie nearest to it. With touching spheres as the atoms, it would be −0.0021 meV per magnetic atom, in place of −0.0018.", "In its projected form, r²SCAN sees the spin density only along the direction that is being tested, so a tilt of the spins away from that direction has no exchange field.", "The finest k-mesh has 800 points, with a smearing of 0.05 eV. The directions are compared by their free energies at that smearing. The PAW data and the cutoff, of 627 eV, are the defaults of the DFT code.", "The remaining notes are on the crystal's structure and ground state.", "The magnetic order is undecided, since the lowest states are too close to rank with confidence.", "The gap depends on the order: in r²SCAN+U and on the same k-points, another state, with opposed spins and no net moment, has a gap that is 0.13 eV wider."]}, "run_times": {"this_property": ["r²SCAN single point (8 atoms, 100 k-points, spin-polarised): 7 s on 4 vCPUs (Intel Xeon).", "NumPy and SciPy, dipolar sum over the spin density: 4 s on 4 vCPUs (Intel Xeon).", "r²SCAN single point with force-theorem magnetic anisotropy, continued from the converged state (8 atoms, 100 k-points, 800-point k-mesh for the non-self-consistent bands, spin-polarised): 49 s on 4 vCPUs (Intel Xeon).", "Together these used 4.0 vCPU-minutes."]}}